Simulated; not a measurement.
{"formula": "TlCrGe2Br8", "space_group": "P-3", "property": "band gap", "method": {"name": "HSE06, without phonons or spin–orbit coupling, but for the values that name the coupling", "program": "dft", "known_error": "In our tests on 44 magnetic insulators of 3d metals, HSE06 missed the measured gap, mostly an edge of absorption, by 0.7 eV on average, and was usually too wide."}, "notes": ["The least direct gap is taken within one spin.", "HSE06's band edges were sought on its k-mesh, at points where the ground state's bands lie at or near their edges, and where its own levels pointed to a narrower gap. So a place that symmetry doesn't fix is usually taken from those bands, and is only rough.", "That is with the moments along c, and is only an estimate, since a magnet's band edges may be other states in the two methods.", "Coordinates of k are in the reciprocal axes of the conventional cell.", "The remaining notes are on the crystal's structure and ground state.", "r²SCAN+U+rVV10 can choose the wrong magnetic order, or give one to a crystal that really has none."], "caution": "The crystal's structure or ground state is in some doubt; see the notes after the results.", "values": {"band_gap_eV": 2.37, "gap_type": "indirect", "valence_top_at": "near k = (0.15, 0.05, 0.26)", "conduction_bottom_at": "M", "least_direct_gap_eV": 2.58, "least_direct_gap_at": "near k = (0.3, −0.18, 0.34)", "band_gap_with_spin_orbit_eV": 2.35, "sizes_of_the_largest_moments_within_atomic_spheres_μB": {"Cr": 2.9}}, "structure": {"cell": {"a": 6.888, "c": 8.49}, "sites": [["Tl", "1a", 0, 0, 0], ["Cr", "1b", 0, 0, 0.5], ["Ge", "2d", "1/3", "2/3", 0.3322], ["Br", "2d", "1/3", "2/3", 0.0485], ["Br", "6g", 0.0716, 0.3249, 0.6731]], "relaxed_in": "r²SCAN+U+rVV10 (U = 1 eV on Cr)", "starting_structure": "a calculated one from the Alexandria database"}, "ground_state": {"method": "r²SCAN+U+rVV10", "program": "dft", "energy_above_hull_meV_per_atom": 41, "band_gap_eV": 1.62, "band_gap_with_spin_orbit_eV": 1.6, "magnetic_order": "ferromagnetic", "kind_of_order_is_decided_in_this_method": false}, "notes_on_the_results": {"notes": ["Both edges belong to the majority spin.", "The gap with spin–orbit coupling is HSE06's, less the 0.02 eV that the coupling takes from the gap in r²SCAN+U+rVV10 on this structure.", "The remaining notes are on the crystal's structure and ground state.", "The magnetic order is undecided, since the lowest states are too close to rank with confidence."]}, "run_times": {"this_property": ["HSE06 single point with band energies (12 atoms, 18 k-points, bands at 4 k-points, spin-polarised): 68 s on 16 vCPUs (Intel Xeon)."]}}